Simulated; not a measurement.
{"formula": "Cu2Au8In", "space_group": "C2/m", "property": "electric field gradients and quadrupole couplings", "method": {"name": "r²SCAN", "program": "dft", "known_error": "These runs use's own PAW data, which differ from the ground state's."}, "notes": ["The gradients are for atoms at rest. Vzz is the tensor's principal value of largest size. A coupling is the size of eQVzz/h, for the isotope's tabulated quadrupole moment Q (Stone, IAEA, INDC(NDS)-0833, 2021). A site's number counts its element's sites in the structure's order.", "Spin–orbit coupling is left out, which can move the gradients at and beside Au and In. In our tests it moved some heavy elements' by next to nothing, and Bi's in Bi₂Se₃ by over half."], "caution": "Some of these results are doubtful; see the notes after them.", "values": {"sites": {"Cu": {"Vzz_1e21_V_per_m2": 0.32, "asymmetry": 0.72, "isotope": "63Cu", "quadrupole_coupling_size_MHz": 1.69, "highest_NQR_line_MHz": 0.916}, "Au1": {"Vzz_1e21_V_per_m2": 6.65, "asymmetry": 0.91, "Vzz_axis": "at 51° to its shortest bond (to Cu)", "isotope": "197Au", "quadrupole_coupling_size_MHz": 88.0, "highest_NQR_line_MHz": 49.7}, "Au2": {"Vzz_1e21_V_per_m2": 3.3, "asymmetry": 0.74, "Vzz_axis": "along its bonds to Au and In", "isotope": "197Au", "quadrupole_coupling_size_MHz": 43.6, "highest_NQR_line_MHz": 23.7}, "Au3": {"Vzz_1e21_V_per_m2": 9.3, "asymmetry": 0.94, "Vzz_axis": "at 40° to its shortest bond (to Cu)", "isotope": "197Au", "quadrupole_coupling_size_MHz": 123, "highest_NQR_line_MHz": 69.9}, "Au4": {"Vzz_1e21_V_per_m2": -5.0, "asymmetry": 0.44, "Vzz_axis": "at 48° to its shortest bond (to Cu)", "isotope": "197Au", "quadrupole_coupling_size_MHz": 66.1, "highest_NQR_line_MHz": 34.1}, "In": {"Vzz_1e21_V_per_m2": -5.61, "asymmetry": 0.46, "isotope": "115In", "quadrupole_coupling_size_MHz": 105, "highest_NQR_line_MHz": 17.1}}}, "structure": {"cell": {"a": 14.368, "b": 4.139, "c": 6.573, "beta": 108.61}, "sites": [["Cu", "4i", 0.2771, 0, 0.3564], ["Au", "4i", 0.1051, 0, 0.4647], ["Au", "4i", 0.1816, 0, 0.9239], ["Au", "4i", 0.35, 0, 0.7858], ["Au", "4i", 0.4534, 0, 0.2759], ["In", "2a", 0, 0, 0]], "relaxed_in": "r²SCAN", "starting_structure": "a calculated one from the Alexandria database"}, "ground_state": {"method": "r²SCAN", "program": "dft", "energy_above_hull_meV_per_atom": 13, "magnetic_order": "none"}, "notes_on_the_results": {"notes": ["By Löwdin's projections in the DFT code, Au1's d orbitals hold 9.76 electrons, and dxy + dx²−y² − (dxz + dyz)/2 − dz² is −0.01, with z along the axis of Vzz; Au3's d orbitals hold 9.75 electrons, and dxy + dx²−y² − (dxz + dyz)/2 − dz² is 0.00, with z along the axis of Vzz; Au4's d orbitals hold 9.75 electrons, and dxy + dx²−y² − (dxz + dyz)/2 − dz² is −0.02, with z along the axis of Vzz. These counts move charge from anions to cations, so they compare only between sites with like neighbours, and to about 0.03 electron. A positive imbalance makes Vzz more positive, but uneven p orbitals, which aren't counted, often outweigh it.", "The gradient at Au1, Au2, Au3 and Au4 is less sure than the known error says. Those of linear gold(I) were 11 to 38% too small, and those of square-planar gold(III) up to 1.9 mm/s off, most of all where the measured one is near zero.", "At Cu and In, a coarser mesh of k-points may change the gradient by up to a quarter, or by 0.04 × 10²¹ V/m² where it is small.", "Where the asymmetry is near 1, Vzz's sign and axis say little."]}, "run_times": {"this_property": ["r²SCAN single point with electric field gradients (11 atoms, 1,024 k-points): 60 s on 16 vCPUs (Intel Xeon).", "r²SCAN single point with electric field gradients on a coarser k-mesh as a check (11 atoms, 512 k-points): 51 s on 4 vCPUs (Intel Xeon).", "r²SCAN single point (11 atoms, 512 k-points): 24 s on 16 vCPUs (AMD EPYC).", "Together these used 26 vCPU-minutes."]}}